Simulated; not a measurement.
{"formula": "LuScO3", "space_group": "P6_3cm", "property": "piezoelectric response", "method": {"name": "r²SCAN, from the Berry phases and stresses of strained cells, the Born charges and the vibrations at Γ, at 0 K", "program": "dft", "known_error": "In our tests of r²SCAN on three crystals like wurtzite, d₃₃ was 2 to 20% from the measured one, and a soft crystal's coefficients, or those whose electrons' and atoms' parts largely cancel, can be much further off."}, "notes": ["The coefficients are the independent ones of one domain, in Voigt's notation, with x along a and y in the plane of a and b. e is for a held strain, and d for a free crystal. Both change sign in the inverted crystal.", "The remaining notes are on the crystal's structure and ground state.", "The gap in r²SCAN is typically 20 to 30% too narrow, by our tests."], "caution": "Some of these results are doubtful; see the notes after them.", "values": {"largest_longitudinal_e_C_per_m2": 0.6, "largest_longitudinal_d_pC_per_N": 2.5, "largest_shear_d_pC_per_N": 2.3, "size_of_hydrostatic_d_pC_per_N": 1.5, "largest_longitudinal_g_mV_m_per_N": 14.2, "largest_thickness_coupling_k2_percent": 0.7, "largest_shear_thickness_coupling_k2_percent": 0.3, "largest_clamped_film_e31f_C_per_m2": 0.2, "largest_harvesting_figure_GPa": 0.3, "e_C_per_m2": {"e15": 0.01, "e31": -0.08, "e33": -0.6}, "d_pC_per_N": {"d15": 0.1, "d31": 0.5, "d33": -2.5}, "elastic_constants_GPa": {"C11": 261, "C12": 134, "C13": 110, "C33": 287, "C44": 87.3}}, "structure": {"cell": {"a": 6.082, "c": 12.086}, "sites": [["Lu", "2a", 0, 0, 0], ["Lu", "4b", "1/3", "2/3", 0.0393], ["Sc", "6c", 0.3336, 0, 0.2729], ["O", "2a", 0, 0, 0.3013], ["O", "4b", "1/3", "2/3", 0.2504], ["O", "6c", 0.3055, 0, 0.1037], ["O", "6c", 0.3623, 0, 0.4405]], "relaxed_in": "r²SCAN", "starting_structure": "a calculated one from the Materials Project"}, "ground_state": {"method": "r²SCAN", "program": "dft", "energy_above_hull_meV_per_atom": 45, "magnetic_order": "none"}, "notes_on_the_results": {"notes": ["The longitudinal e is largest in size along c, at −0.60 C/m². Of that, −0.07 comes from the electrons with the atoms held, and −0.53 from the atoms' shifts, to which the vibration at 190 cm⁻¹ (63% O and 29% Lu, by kinetic energy) gives −0.62.", "A plate's most nearly longitudinal thickness vibration has a coupling k² of up to 0.7%, with the plate's normal along c. Along it, the static permittivity with the cell held is 19.7, and the stiffness against stretching is 287 GPa. A shear thickness vibration's k² is up to 0.3%, with the normal along any direction 37° from c. Its motion is along (x, y, z) = (0.82, 0.00, −0.57) if the normal lies between x and z, with an e of 0.20 C/m² in size and a stiffness at zero field of 82.3 GPa. The static permittivity along that normal is 17.6.", "In a film that its substrate holds in the plane, the transverse coefficient e₃₁,f, which is the charge on its faces for a stretch in the plane, is up to 0.20 C/m² in size, with the film's normal along any direction 59° from c. With that normal, e₃₁,f is −0.20 C/m² for a stretch along (x, y, z) = (−0.51, 0.00, 0.86) if the normal lies between x and z, against −0.01 for one across that. Of the −0.20, −0.06 comes from the electrons with the atoms held, and −0.14 from the atoms' shifts, to which the vibration at 190 cm⁻¹ (63% O and 29% Lu, by kinetic energy) gives −0.20. The harvesting figure e₃₁,f²/ε is up to 0.30 GPa, with the normal along any direction 61° from c, where the film's relative permittivity is 15.4.", "In size, the largest longitudinal d is 2.5 pC/N, along c. The largest voltage coefficient g of a plate with electrodes on its faces, which is d over the free crystal's permittivity, both along its normal, is 14.2 mV m/N, along c. The largest shear coefficient of any cut is 2.3 pC/N in size, with the field along any direction 35° from c, and the shear in a plane that contains the field. The hydrostatic coefficient, which is the polarisation that an equal pressure on all sides gives, is 1.5 pC/N in size. For a field along the polar axis, in whichever sense gives the larger result, the least of the three principal strain coefficients is −0.5 pC/N. That is no further from zero than its error of 0.8 pC/N, so its sign isn't settled."]}, "run_times": {"this_property": ["r²SCAN DFPT Γ-point phonons, permittivity and Born charges with their ground state (30 atoms, 32 k-points, further k-points of its own for the field's response): 5.2 min on 4 vCPUs (Intel Xeon 6975P-C).", "r²SCAN single point with Berry-phase polarisation, 5 runs (30 atoms, 32 k-points): 75 s to 3.4 min each on 4 vCPUs (Intel Xeon), summing to 11 min.", "Together these used 64 vCPU-minutes."]}}